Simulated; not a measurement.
{"formula": "CeNiGa", "space_group": "P-62m", "property": "relaxed structure and formation energy", "method": {"name": "r²SCAN", "program": "dft", "known_error": "On alloys and other crystals with few anions or none in our tests, it missed measured formation enthalpies by 0.05 eV per atom and volumes by 1.5% on average."}, "notes": ["A learned potential took the relaxation's first steps, and DFT finished it. No distortion of lower symmetry was looked for, except any that an order of spins or orbitals brings, so the crystal may be unstable against one.", "The hull is built from a list of measured and predicted phases of these elements, in the same method. Most of those were relaxed by a learned potential and then loosely by DFT, which in a few left the potential's cell as it was.", "In our tests the cohesive energies of 22 transition metals missed by 0.4 eV per atom on average, and a compound carries its elements' errors in proportion.", "The states at the Fermi level are averaged over about 0.1 eV.", "A label such as Ni1 counts that element's sites, in the structure's order.", "The formation energy is relative to fcc Ce, ferromagnetic fcc Ni and α-Ga.", "r²SCAN leaves the 4f electron of trivalent Ce at the Fermi level, which can make an insulator a metal. A partly filled 4f shell has several states in r²SCAN, and a calculation can end in one that is up to 0.1 eV per atom above the lowest."], "values": {"formation_energy_eV_per_atom": -0.602, "energy_above_hull_meV_per_atom": 0, "cohesive_energy_eV_per_atom": 4.42, "band_gap_eV": 0.0, "states_at_fermi_level_per_eV_per_atom": 0.64, "unenhanced_sommerfeld_coefficient_mJ_per_K2_per_mol_of_atoms": 1.51, "density_g_per_cm3": 8.29, "volume_Å3_per_atom": 17.94, "magnetic_order": "none", "dimensions_of_bonding": 3, "is_polar": false, "nearest_neighbours_Å": {"Ni–Ga": 2.55, "Ce–Ni": 2.85}, "neighbours": {"Ce": "5 Ni (4 at 2.85 and 1 at 2.90 Å), 6 Ga (2 at 3.08 and 4 at 3.20 Å) and 4 Ce at 3.55 Å", "Ni1": "6 Ga at 2.55 Å and 3 Ce at 2.90 Å", "Ni2": "3 Ga at 2.69 Å and 6 Ce at 2.85 Å", "Ga": "4 Ni (2 at 2.55 and 2 at 2.69 Å), 2 Ga at 2.79 Å and 6 Ce (2 at 3.08 and 4 at 3.20 Å)"}, "shortest_distances_of_other_pairs_Å": {"Ni–Ni": 3.96}, "lowest_mixture_of_other_formulas": [{"formula": "CeNi2Ga", "space_group": "Pmma", "share_of_atoms": 0.444, "formation_energy_eV_per_atom": -0.504, "structure_is_from": "Alexandria"}, {"formula": "CeGa2", "space_group": "I4_1/amd", "share_of_atoms": 0.333, "formation_energy_eV_per_atom": -0.733, "structure_is_by_analogy": true}, {"formula": "CeNi", "space_group": "Fd-3m", "share_of_atoms": 0.222, "formation_energy_eV_per_atom": -0.386, "structure_is_from": "Alexandria"}], "energy_above_that_mixture_meV_per_atom": -47}, "structure": {"cell": {"a": 6.858, "c": 3.964}, "sites": [["Ce", "3f", 0.4223, 0, 0], ["Ni", "1a", 0, 0, 0], ["Ni", "2d", "1/3", "2/3", 0.5], ["Ga", "3g", 0.7653, 0, 0.5]], "relaxed_in": "r²SCAN", "before_relaxation": {"source": "a calculated one from the Materials Project", "space_group": "P-62m", "cell": {"a": 6.847, "c": 3.968}, "sites": [["Ce", "3f", 0.4227, 0, 0], ["Ni", "1a", 0, 0, 0], ["Ni", "2d", "1/3", "2/3", 0.5], ["Ga", "3g", 0.7653, 0, 0.5]]}}, "notes_on_the_results": {"notes": ["Another structure of this formula, one from the Materials Project in space group Pnma, lies 28 meV per atom above the crystal.", "The relaxed crystal is itself among the listed phases, one from the Materials Project, and the Materials Project or the COD lists a sample in its space group.", "No lower state came from starting with parallel or opposed spins."]}, "run_times": {"relaxation_and_ground_state": ["r²SCAN single point, 11 runs: from 18 s (9 atoms, 225 k-points, light settings) to 2.1 min (9 atoms, 225 k-points, spin-polarised, light settings) on 4 vCPUs, summing to 9.6 min.", "r²SCAN single point, 3 runs (18 atoms, spin-polarised, light settings): from 77 s (162 k-points) to 1.8 min (180 k-points) on 16 vCPUs (AMD EPYC), summing to 4.9 min.", "r²SCAN relaxation (9 atoms, 360 k-points, 6 steps): 2.8 min on 4 vCPUs (Intel Xeon 6975P-C).", "r²SCAN single point with band energies (9 atoms, 360 k-points, bands at 144 k-points): 79 s on 4 vCPUs (Intel Xeon 6975P-C).", "Together these used 2.2 vCPU-hours."]}}